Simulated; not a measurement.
{"formula": "AgCuHgSiS4", "space_group": "I-4", "property": "point defect", "of": {"defect": "Mg on Cu's site"}, "method": {"name": "r²SCAN supercell at one k-point, searched from several starting structures in PBEsol, corrected for its size, and set against HSE06's band edges", "program": "VASP 6.6.1, with our DFT code for the band edges and the permittivity, and pydefect 0.10.1 for the correction", "known_error": "Twenty donors' levels were 0.15 eV from measured ones on average, but the seven deeper than 0.1 eV were 0.4 off and the worst 1.4; formation energies were 0.5 eV off for Schottky and Frenkel pairs, nearly all in halides, and a like calculation of neutral oxygen vacancies was 0.8 eV off."}, "notes": ["Charges from +1 to −1 were calculated, in a supercell of 48 atoms whose images lie 10.3 Å apart. There, at one mean-value k-point, away from Γ, VASP relaxed ten defect structures with PBEsol, and then, with r²SCAN, the best at each charge that the defect held. A relaxation stops, often at its first step in the second functional, once it is predicted to gain under 4 meV more in the first or 8 meV in the second, and that gain is counted. One that runs out of steps may have up to 50 meV left. The size correction (after Kumagai and Oba) uses a static permittivity of 10.4 to 15.5 by axis.", "Only the nearest neighbours are listed, so longer bonds may be left out.", "The remaining notes are on the crystal's structure and ground state.", "r²SCAN puts Cu's and Ag's filled d levels too high, so such a compound's gap is typically 0.6 to 1.1 eV too narrow, and can close."], "caution": "Some of these results are doubtful; see the notes after them.", "structure": {"cell": {"a": 5.574, "c": 10.657}, "sites": [["Ag", "2a", 0, 0, 0], ["Cu", "2b", 0, 0, 0.5], ["Hg", "2c", 0, 0.5, 0.25], ["Si", "2d", 0, 0.5, 0.75], ["S", "8g", 0.197, 0.2662, 0.6277]], "relaxed_in": "r²SCAN", "starting_structure": "a calculated one from the Open Quantum Materials Database"}, "values": {"host_band_gap_eV": 1.46, "stable_charges": [1, 0], "transition_levels": [{"charges": "+1/0", "above_valence_band_eV": 1.45, "below_conduction_band_eV": 0.01, "kind": "shallow donor"}], "formation_energy_with_fermi_level_at_valence_band_top_eV": {"+1": -0.39, "0": 1.06}, "formation_energy_with_fermi_level_in_mid_gap_eV": 0.35, "growth_for_these_energies": {"favours_the_defect": "most", "chemical_potentials_from_elements_at_0_K_eV": {"Mg": -3.01, "Cu": -0.34}, "in_equilibrium_with": ["the phases into which the crystal would decompose, in its place", "elemental Hg", "solid Cu₂HgSiS₄ from the Materials Project", "solid Mg₂SiS₄ from the Materials Project"]}}, "ground_state": {"method": "r²SCAN", "program": "our DFT code", "energy_above_hull_meV_per_atom": 7, "magnetic_order": "none"}, "notes_on_the_results": {"notes": ["Aligned by the mean electrostatic potential, HSE06's valence-band top lies 0.65 eV below r²SCAN's, and its conduction-band bottom 0.20 eV above r²SCAN's, whose gap is 0.62 eV with the supercell's settings. These values leave out spin–orbit coupling, which narrows the ground state's gap by 0.03 eV. Unless it is said below, a deep level stays put while those edges move, so its depth changes by that edge's shift.", "The level (+1/0) is shallow: no deeper state of its electron was found by a search that began in PBEsol, and a hydrogen-like model with a calculated band mass of 0.19 free-electron masses binds it by roughly 0.014 eV.", "At a charge of +1, it has 4 S at 2.41 Å, where Cu had 4 S at 2.29 Å.", "These energies put the crystal 7 meV per atom above its competing phases of other formulas, which is within the functional's error, so it is taken as level with them, which narrows the chemical potentials' range or fixes them.", "At a charge of −1 the extra electrons spread widely from each of the search's usual starting structures that settled in PBEsol, whose conduction band lies too low. So four distorted starting structures were relaxed again at a k-point where that band lies 0.53 eV higher. None gave a settled structure with those electrons localised in the gap. A DX centre isn't ruled out.", "With the Fermi level less than 0.39 eV above the valence-band top its energy is below zero, so it would form until it had pushed the Fermi level back."]}, "run_times": {"this_property": ["Our DFT code, r²SCAN single point (8 atoms, 4×4×4 k-mesh): 6 s on 4 vCPUs (AMD EPYC).", "Our DFT code, HSE06 single point with band energies (8 atoms, 5×5×5 k-mesh, bands at 2 k-points): 60 s on 16 vCPUs (AMD EPYC).", "Our DFT code, r²SCAN single point with band energies (8 atoms, 128 k-points, bands at 4 k-points): 11 s on 4 vCPUs (AMD EPYC).", "Our DFT code, r²SCAN DFPT Γ-point phonons, permittivity and Born charges with their ground state (8 atoms, 245 k-points, 980-point k-mesh for the density and further k-points of its own for the field's response): 62 s on 16 vCPUs (AMD EPYC).", "pydefect, finite-size charge corrections, 9 runs: 2 to 3 s each on 4 vCPUs, summing to 19 s.", "Its runs, timed or not, include those on the perfect crystal, and any on an element, but not those behind its hull of competing phases."]}}